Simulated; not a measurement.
{"formula": "Ca2La2Mg3", "space_group": "Cmmm", "property": "relaxed structure and formation energy", "method": {"name": "r²SCAN", "program": "dft", "known_error": "On alloys and other crystals with few anions or none in our tests, it missed measured formation enthalpies by 0.05 eV per atom and volumes by 1.5% on average. Its competing phases and elements may have used any of our builds. Put on one zero, their energies agreed within 0.13 meV per atom in nine of ten, but about one magnetic run in fifty ended in another state."}, "notes": ["A learned potential took the relaxation's first steps, and DFT finished it. No distortion of lower symmetry was looked for, except any that an order of spins or orbitals brings, so the crystal may be unstable against one.", "The hull is built from a list of measured and predicted phases of these elements, in the same method. Most of those were relaxed by a learned potential and then loosely by DFT, which in a few left the potential's cell as it was.", "The states at the Fermi level are averaged over about 0.1 eV.", "A label such as Mg1 counts that element's sites, in the structure's order.", "The formation energy is relative to fcc Ca, double hcp La and hcp Mg.", "Our list of phases has no other structure of this formula, so none was compared."], "caution": "Some of these results are doubtful; see the notes after them.", "structure": {"cell": {"a": 3.998, "b": 30.768, "c": 3.884}, "sites": [["Ca", "4i", 0, 0.1958, 0], ["La", "4i", 0, 0.0653, 0], ["Mg", "2c", 0.5, 0, 0.5], ["Mg", "4j", 0, 0.3694, 0.5]], "relaxed_in": "r²SCAN", "before_relaxation": {"source": "a calculated one from the Alexandria database", "space_group": "Cmmm", "cell": {"a": 3.997, "b": 30.749, "c": 3.819}, "sites": [["Ca", "4i", 0, 0.1969, 0], ["La", "4i", 0, 0.0647, 0], ["Mg", "2c", 0.5, 0, 0.5], ["Mg", "4j", 0, 0.369, 0.5]]}}, "values": {"formation_energy_eV_per_atom": -0.052, "energy_above_hull_meV_per_atom": 53, "cohesive_energy_eV_per_atom": 2.5, "band_gap_eV": 0.0, "states_at_fermi_level_per_eV_per_atom": 0.66, "unenhanced_sommerfeld_coefficient_mJ_per_K2_per_mol_of_atoms": 1.56, "density_g_per_cm3": 2.99, "volume_Å3_per_atom": 34.13, "magnetic_order": "antiferromagnetic", "kind_of_order_is_decided_in_this_method": true, "net_moment_μB_per_formula_unit": 0.0, "dimensions_of_bonding": 3, "is_polar": false, "nearest_neighbours_Å": {"Ca–Mg": 3.43, "La–Mg": 3.44}, "neighbours": {"Ca": "4 Mg at 3.43 Å, 6 Ca (2 at 3.88, 2 at 3.89 and 2 at 4.00 Å) and 1 La at 4.02 Å", "La": "8 Mg at 3.44 Å, 5 La (2 at 3.88, 2 at 4.00 and 1 at 4.02 Å) and 1 Ca at 4.02 Å", "Mg1": "8 La at 3.44 Å", "Mg2": "4 Ca at 3.43 Å and 4 La at 3.44 Å"}, "shortest_distances_of_other_pairs_Å": {"Mg–Mg": 3.88}, "lowest_mixture_of_other_formulas": [{"formula": "CaLaMg2", "space_group": "Fm-3m", "share_of_atoms": 0.816, "formation_energy_eV_per_atom": -0.12, "structure_is_from": "the Materials Project"}, {"formula": "La4Mg", "space_group": "I4/mmm", "share_of_atoms": 0.102, "formation_energy_eV_per_atom": -0.065, "structure_is_from": "the Materials Project"}, {"formula": "Ca", "share_of_atoms": 0.082}], "energy_above_that_mixture_meV_per_atom": 53}, "notes_on_the_results": {"notes": ["Only some starts reach its moments, and DFT often gives such a metal moments that the real one lacks, so this one's may not be real."]}, "run_times": {"relaxation_and_ground_state": ["The learned potential PET-MAD, first guess at the structure, which DFT may not use (7 atoms): 12 s on 4 vCPUs (AMD EPYC).", "r²SCAN single point, 9 runs (7 atoms): from 9 s (140 k-points, light settings) to 48 s (140 k-points, spin-polarised, light settings) on 4 vCPUs (AMD EPYC), summing to 3.2 min.", "r²SCAN single point, 12 runs (spin-polarised): from 10 s (14 atoms, 80 k-points, light settings) to 49 s (7 atoms, 400 k-points) on 16 vCPUs (AMD EPYC), summing to 3.5 min.", "r²SCAN relaxation, 2 runs (7 atoms, 160 k-points, spin-polarised): 28 s (6 steps) and 38 s (4 steps) on 16 vCPUs (AMD EPYC).", "r²SCAN single point with band energies (7 atoms, 400 k-points, bands at 204 k-points, spin-polarised): 72 s on 16 vCPUs (AMD EPYC).", "Together these used 1.8 vCPU-hours."]}}